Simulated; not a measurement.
{"material": "amorphous Al₂Ba₂O₅ on 4H-SiC", "family": "amorphous insulators on GaN and silicon carbide", "design": {"channel": "4H-SiC", "host": "Al", "guest": "Ba", "share": 0.5, "nitrogen": 0}, "what": "one periodic stack of amorphous Al₂Ba₂O₅ and 4H-SiC(0001), with two interfaces", "formula": "Al22Ba22C120H24O67Si120", "method": "Quenched from the melt with the learned potential PET-MAD, and partly relaxed in r²SCAN with the channel's inner planes held. The barriers use this stack's line-up, HSE06 edges for the channel, and dielectric-dependent PBE0 edges for the vibrating glass. The channel is two mirrored halves, whose backs are capped with hydrogen and face each other across a gap.", "check_against_measurements": {"summary": "Barriers for holes were compared with 18 photoemission values from three groups, mostly of simple oxides on GaN. A change of insulator within one group's values was 0.63 eV off, against 1.03 eV for predicting no change, but among the metal oxides alone it was hardly better than predicting no change. Barriers for electrons failed the same check (1.6 eV off, no better than no change), and oxynitrides, the interface's own dipole and the other properties are unchecked.", "properties": {"barrier for holes": {"bar": "missed, with an error in a change of 0.63 eV, where 0.5 was allowed and predicting no change gives 1.03", "least_change_taken_as_resolved": "0.65 eV"}}, "failed": {"barrier for electrons": "an error in a change of 1.63 eV, against a bar of 0.50 and 1.60 for predicting no change"}}, "known_limit": "Against 12 measured cases on GaN and SiC, ten of this method's conduction edges were within about 0.8 eV, as often high as low. MgO's was about 3 eV too low, and that of an oxide of Al and Ti 1.5 eV too high. So a change in the barrier for electrons between insulators was no better than predicting none.", "caveats": ["By our own rule, a cell is partly crystallised if its cations' strongest Bragg peak is over half a perfect crystal's. Glassy ones have 0.15 to 0.4 of it, and some lie between.", "The hybrid's gaps of these glasses can miss those of real films by about 2 eV either way. Silica's is 9.9 eV against a measured 8.9 (Afanas'ev and Stesmans, 2000), and MgO's barriers on GaN are 2.3 eV for holes and 0.1 for electrons, against a measured 1.2 and 2.8 (Supardan and colleagues, 2019)."], "against_photoemission": "This very pair wasn't compared. In the check's Al₂O₃ on 4H-SiC, the insulator's conduction edge over the channel's valence edge is 0.82 eV below one group's measured value, and the barrier for holes is 0.71 eV above one group's measured value. In the check's Al₂Hf₂O₇ on 4H-SiC, the insulator's conduction edge over the channel's valence edge is 0.24 eV below one group's measured value, and the barrier for holes is 1.01 eV above one group's measured value. This design may miss by another amount.", "quench_ps": 13.8, "partly_crystallised": false, "strongest_bragg_peak_of_the_cations": 0.367, "barriers_ev": {"electrons": 0.151, "holes": 2.265}, "r2scan_gap_at_one_k_point_ev": 1.69, "largest_force_left_ev_angstrom": 0.067, "structure_from_learned_potential": {"lattice_angstrom": [[9.228, 5.328, 0.0], [-9.228, 5.328, 0.0], [0.0, 0.0, 49.326]], "sites_fractional": [["Si", 0.0009, 0.5041, 0.5575], ["Si", 0.1671, 0.8373, 0.5563], ["Si", 0.9998, 0.0037, 0.5547], ["Si", 0.1711, 0.3353, 0.557], ["Si", 0.336, 0.6709, 0.5568], ["Si", 0.3336, 0.1692, 0.5544], ["Si", 0.5018, 0.5073, 0.5542], ["Si", 0.6682, 0.8378, 0.5564], ["Si", 0.5055, 0.0092, 0.5561], ["Si", 0.6686, 0.3439, 0.5536], ["Si", 0.8327, 0.6724, 0.556], ["Si", 0.8365, 0.1749, 0.5561], ["C", 0.1688, 0.6708, 0.5445], ["C", 0.3356, 0.0024, 0.5431], ["C", 0.1673, 0.169, 0.5423], ["C", 0.3334, 0.5044, 0.5429], ["C", 0.5017, 0.839, 0.5439], ["C", 0.4987, 0.3379, 0.5424], ["C", 0.6682, 0.673, 0.5422], ["C", 0.8332, 0.0051, 0.5438], ["C", 0.67, 0.174, 0.5424], ["C", 0.8373, 0.5074, 0.5428], ["C", 0.0015, 0.8371, 0.5428], ["C", 0.0038, 0.3382, 0.544], ["Si", 0.167, 0.6672, 0.5053], ["Si", 0.3335, 0.9998, 0.5046], ["Si", 0.1666, 0.1671, 0.5044], ["Si", 0.3329, 0.5008, 0.5047], ["Si", 0.5001, 0.834, 0.505], ["Si", 0.4994, 0.334, 0.5041], ["Si", 0.667, 0.668, 0.5044], ["Si", 0.833, 0.0007, 0.5048], ["Si", 0.6674, 0.1677, 0.5044], ["Si", 0.8346, 0.5015, 0.5046], ["Si", 0.0003, 0.8337, 0.5046], ["Si", 0.0006, 0.3343, 0.5052], ["C", 0.1667, 0.5, 0.4919], ["C", 0.3333, 0.8333, 0.4919], ["C", 0.1667, 1.0, 0.4919], ["C", 0.3333, 0.3333, 0.4919], ["C", 0.5, 0.6667, 0.4919], ["C", 0.5, 0.1667, 0.4919], ["C", 0.6667, 0.5, 0.4919], ["C", 0.8333, 0.8333, 0.4919], ["C", 0.6667, 1.0, 0.4919], ["C", 0.8333, 0.3333, 0.4919], ["C", 0.0, 0.6667, 0.4919], ["C", 0.0, 0.1667, 0.4919], ["Si", 0.1667, 0.5, 0.4535], ["Si", 0.3333, 0.8333, 0.4535], ["Si", 0.1667, 1.0, 0.4535], ["Si", 0.3333, 0.3333, 0.4535], ["Si", 0.5, 0.6667, 0.4535], ["Si", 0.5, 0.1667, 0.4535], ["Si", 0.6667, 0.5, 0.4535], ["Si", 0.8333, 0.8333, 0.4535], ["Si", 0.6667, 1.0, 0.4535], ["Si", 0.8333, 0.3333, 0.4535], ["Si", 0.0, 0.6667, 0.4535], ["Si", 0.0, 0.1667, 0.4535], ["C", 0.1667, 0.6667, 0.4407], ["C", 0.3333, 0.0, 0.4407], ["C", 0.1667, 0.1667, 0.4407], ["C", 0.3333, 0.5, 0.4407], ["C", 0.5, 0.8333, 0.4407], ["C", 0.5, 0.3333, 0.4407], ["C", 0.6667, 0.6667, 0.4407], ["C", 0.8333, 0.0, 0.4407], ["C", 0.6667, 0.1667, 0.4407], ["C", 0.8333, 0.5, 0.4407], ["C", 0.0, 0.8333, 0.4407], ["C", 0.0, 0.3333, 0.4407], ["Si", 0.1667, 0.6667, 0.4024], ["Si", 0.3333, 0.0, 0.4024], ["Si", 0.1667, 0.1667, 0.4024], ["Si", 0.3333, 0.5, 0.4024], ["Si", 0.5, 0.8333, 0.4024], ["Si", 0.5, 0.3333, 0.4024], ["Si", 0.6667, 0.6667, 0.4024], ["Si", 0.8333, 0.0, 0.4024], ["Si", 0.6667, 0.1667, 0.4024], ["Si", 0.8333, 0.5, 0.4024], ["Si", 0.0, 0.8333, 0.4024], ["Si", 0.0, 0.3333, 0.4024], ["C", 1.0, 0.5, 0.3898], ["C", 0.1667, 0.8333, 0.3898], ["C", 0.0, 0.0, 0.3898], ["C", 0.1667, 0.3333, 0.3898], ["C", 0.3333, 0.6667, 0.3898], ["C", 0.3333, 0.1667, 0.3898], ["C", 0.5, 0.5, 0.3898], ["C", 0.6667, 0.8333, 0.3898], ["C", 0.5, 1.0, 0.3898], ["C", 0.6667, 0.3333, 0.3898], ["C", 0.8333, 0.6667, 0.3898], ["C", 0.8333, 0.1667, 0.3898], ["Si", 1.0, 0.5, 0.3514], ["Si", 0.1667, 0.8333, 0.3514], ["Si", 0.0, 0.0, 0.3514], ["Si", 0.1667, 0.3333, 0.3514], ["Si", 0.3333, 0.6667, 0.3514], ["Si", 0.3333, 0.1667, 0.3514], ["Si", 0.5, 0.5, 0.3514], ["Si", 0.6667, 0.8333, 0.3514], ["Si", 0.5, 1.0, 0.3514], ["Si", 0.6667, 0.3333, 0.3514], ["Si", 0.8333, 0.6667, 0.3514], ["Si", 0.8333, 0.1667, 0.3514], ["C", 0.1667, 0.6667, 0.3386], ["C", 0.3333, 0.0, 0.3386], ["C", 0.1667, 0.1667, 0.3386], ["C", 0.3333, 0.5, 0.3386], ["C", 0.5, 0.8333, 0.3386], ["C", 0.5, 0.3333, 0.3386], ["C", 0.6667, 0.6667, 0.3386], ["C", 0.8333, 0.0, 0.3386], ["C", 0.6667, 0.1667, 0.3386], ["C", 0.8333, 0.5, 0.3386], ["C", 0.0, 0.8333, 0.3386], ["C", 0.0, 0.3333, 0.3386], ["H", 0.1667, 0.6667, 0.3169], ["H", 0.3333, 0.0, 0.3169], ["H", 0.1667, 0.1667, 0.3169], ["H", 0.3333, 0.5, 0.3169], ["H", 0.5, 0.8333, 0.3169], ["H", 0.5, 0.3333, 0.3169], ["H", 0.6667, 0.6667, 0.3169], ["H", 0.8333, 0.0, 0.3169], ["H", 0.6667, 0.1667, 0.3169], ["H", 0.8333, 0.5, 0.3169], ["H", 0.0, 0.8333, 0.3169], ["H", 0.0, 0.3333, 0.3169], ["Si", 0.9962, 0.4991, 0.9999], ["Si", 0.1633, 0.8357, 0.9992], ["Si", 0.998, 0.0018, 0.9978], ["Si", 0.1622, 0.3339, 0.9989], ["Si", 0.3308, 0.6673, 0.0073], ["Si", 0.3308, 0.1664, 0.9994], ["Si", 0.4992, 0.5002, 0.0008], ["Si", 0.667, 0.8355, 0.0001], ["Si", 0.4957, 0.0016, 0.0006], ["Si", 0.6648, 0.3316, 0.9971], ["Si", 0.8285, 0.667, 0.9983], ["Si", 0.8359, 0.1694, 0.0016], ["C", 0.164, 0.6683, 0.0125], ["C", 0.3297, 0.0, 0.0133], ["C", 0.1655, 0.1694, 0.0118], ["C", 0.3308, 0.4993, 0.0127], ["C", 0.499, 0.8349, 0.0128], ["C", 0.4985, 0.3329, 0.0121], ["C", 0.6648, 0.6679, 0.0131], ["C", 0.8317, 0.9998, 0.013], ["C", 0.6647, 0.1661, 0.0125], ["C", 0.8303, 0.501, 0.0116], ["C", 0.9964, 0.8326, 0.0116], ["C", 0.0012, 0.337, 0.014], ["Si", 0.1654, 0.6671, 0.0516], ["Si", 0.3325, 0.0007, 0.0511], ["Si", 0.166, 0.1668, 0.0503], ["Si", 0.3326, 0.4988, 0.0517], ["Si", 0.5008, 0.8344, 0.0518], ["Si", 0.5003, 0.333, 0.0505], ["Si", 0.6675, 0.667, 0.051], ["Si", 0.8336, 0.9997, 0.0509], ["Si", 0.6662, 0.1673, 0.0507], ["Si", 0.8321, 0.4998, 0.0502], ["Si", 0.9991, 0.8334, 0.0502], ["Si", 0.0001, 0.3336, 0.0514], ["C", 0.1667, 0.5, 0.0637], ["C", 0.3333, 0.8333, 0.0637], ["C", 0.1667, 1.0, 0.0637], ["C", 0.3333, 0.3333, 0.0637], ["C", 0.5, 0.6667, 0.0637], ["C", 0.5, 0.1667, 0.0637], ["C", 0.6667, 0.5, 0.0637], ["C", 0.8333, 0.8333, 0.0637], ["C", 0.6667, 1.0, 0.0637], ["C", 0.8333, 0.3333, 0.0637], ["C", 0.0, 0.6667, 0.0637], ["C", 0.0, 0.1667, 0.0637], ["Si", 0.1667, 0.5, 0.1021], ["Si", 0.3333, 0.8333, 0.1021], ["Si", 0.1667, 1.0, 0.1021], ["Si", 0.3333, 0.3333, 0.1021], ["Si", 0.5, 0.6667, 0.1021], ["Si", 0.5, 0.1667, 0.1021], ["Si", 0.6667, 0.5, 0.1021], ["Si", 0.8333, 0.8333, 0.1021], ["Si", 0.6667, 1.0, 0.1021], ["Si", 0.8333, 0.3333, 0.1021], ["Si", 0.0, 0.6667, 0.1021], ["Si", 0.0, 0.1667, 0.1021], ["C", 0.1667, 0.6667, 0.1149], ["C", 0.3333, 0.0, 0.1149], ["C", 0.1667, 0.1667, 0.1149], ["C", 0.3333, 0.5, 0.1149], ["C", 0.5, 0.8333, 0.1149], ["C", 0.5, 0.3333, 0.1149], ["C", 0.6667, 0.6667, 0.1149], ["C", 0.8333, 0.0, 0.1149], ["C", 0.6667, 0.1667, 0.1149], ["C", 0.8333, 0.5, 0.1149], ["C", 0.0, 0.8333, 0.1149], ["C", 0.0, 0.3333, 0.1149], ["Si", 0.1667, 0.6667, 0.1531], ["Si", 0.3333, 0.0, 0.1531], ["Si", 0.1667, 0.1667, 0.1531], ["Si", 0.3333, 0.5, 0.1531], ["Si", 0.5, 0.8333, 0.1531], ["Si", 0.5, 0.3333, 0.1531], ["Si", 0.6667, 0.6667, 0.1531], ["Si", 0.8333, 0.0, 0.1531], ["Si", 0.6667, 0.1667, 0.1531], ["Si", 0.8333, 0.5, 0.1531], ["Si", 0.0, 0.8333, 0.1531], ["Si", 0.0, 0.3333, 0.1531], ["C", 1.0, 0.5, 0.1658], ["C", 0.1667, 0.8333, 0.1658], ["C", 0.0, 0.0, 0.1658], ["C", 0.1667, 0.3333, 0.1658], ["C", 0.3333, 0.6667, 0.1658], ["C", 0.3333, 0.1667, 0.1658], ["C", 0.5, 0.5, 0.1658], ["C", 0.6667, 0.8333, 0.1658], ["C", 0.5, 1.0, 0.1658], ["C", 0.6667, 0.3333, 0.1658], ["C", 0.8333, 0.6667, 0.1658], ["C", 0.8333, 0.1667, 0.1658], ["Si", 1.0, 0.5, 0.2042], ["Si", 0.1667, 0.8333, 0.2042], ["Si", 0.0, 0.0, 0.2042], ["Si", 0.1667, 0.3333, 0.2042], ["Si", 0.3333, 0.6667, 0.2042], ["Si", 0.3333, 0.1667, 0.2042], ["Si", 0.5, 0.5, 0.2042], ["Si", 0.6667, 0.8333, 0.2042], ["Si", 0.5, 1.0, 0.2042], ["Si", 0.6667, 0.3333, 0.2042], ["Si", 0.8333, 0.6667, 0.2042], ["Si", 0.8333, 0.1667, 0.2042], ["C", 0.1667, 0.6667, 0.217], ["C", 0.3333, 0.0, 0.217], ["C", 0.1667, 0.1667, 0.217], ["C", 0.3333, 0.5, 0.217], ["C", 0.5, 0.8333, 0.217], ["C", 0.5, 0.3333, 0.217], ["C", 0.6667, 0.6667, 0.217], ["C", 0.8333, 0.0, 0.217], ["C", 0.6667, 0.1667, 0.217], ["C", 0.8333, 0.5, 0.217], ["C", 0.0, 0.8333, 0.217], ["C", 0.0, 0.3333, 0.217], ["H", 0.1667, 0.6667, 0.2387], ["H", 0.3333, 0.0, 0.2387], ["H", 0.1667, 0.1667, 0.2387], ["H", 0.3333, 0.5, 0.2387], ["H", 0.5, 0.8333, 0.2387], ["H", 0.5, 0.3333, 0.2387], ["H", 0.6667, 0.6667, 0.2387], ["H", 0.8333, 0.0, 0.2387], ["H", 0.6667, 0.1667, 0.2387], ["H", 0.8333, 0.5, 0.2387], ["H", 0.0, 0.8333, 0.2387], ["H", 0.0, 0.3333, 0.2387], ["O", 0.2838, 0.2798, 0.6681], ["O", 0.8125, 0.7057, 0.8821], ["Al", 0.675, 0.739, 0.8908], ["Al", 0.1753, 0.0875, 0.6682], ["O", 0.4066, 0.4828, 0.7392], ["Al", 0.7347, 0.1498, 0.8175], ["O", 0.159, 0.3485, 0.9658], ["Ba", 0.2821, 0.445, 0.8005], ["O", 0.7874, 0.1269, 0.7844], ["O", 0.5637, 0.1293, 0.815], ["Ba", 0.4591, 0.3419, 0.6232], ["Ba", 0.2185, 0.7426, 0.7054], ["O", 0.0342, 0.8812, 0.7786], ["O", 0.8247, 0.1816, 0.5899], ["O", 0.7063, 0.9886, 0.8364], ["O", 0.8027, 0.6655, 0.965], ["O", 0.6595, 0.8293, 0.5901], ["O", 0.3214, 0.1541, 0.5879], ["O", 0.8273, 0.6777, 0.5885], ["Al", 0.7321, 0.2821, 0.6673], ["O", 0.5481, 0.2752, 0.8979], ["O", 0.3244, 0.9876, 0.918], ["O", 0.4975, 0.5121, 0.968], ["O", 0.8599, 0.5768, 0.8365], ["O", 0.7536, 0.9302, 0.8962], ["Al", 0.4672, 0.7305, 0.6614], ["O", 0.2396, 0.6853, 0.7607], ["Al", 0.4227, 0.0974, 0.7069], ["Al", 0.8824, 0.7398, 0.8491], ["Ba", 0.2149, 0.8335, 0.8024], ["O", 0.1453, 0.6082, 0.8362], ["O", 0.3301, 0.1499, 0.9663], ["O", 0.5685, 0.1684, 0.6848], ["Al", 0.9637, 0.499, 0.8251], ["O", 0.9266, 0.0979, 0.7377], ["O", 0.6635, 0.247, 0.634], ["O", 0.2569, 0.0049, 0.6885], ["Al", 0.1595, 0.0108, 0.6009], ["Al", 0.6235, 0.7907, 0.8281], ["Ba", 0.002, 0.9447, 0.9187], ["O", 0.7885, 0.4502, 0.6842], ["Ba", 0.396, 0.9566, 0.6357], ["Ba", 0.7045, 0.0096, 0.6995], ["O", 0.5025, 0.7129, 0.6954], ["Al", 0.8032, 0.4331, 0.7202], ["Al", 0.327, 0.9928, 0.9528], ["O", 0.1815, 0.3291, 0.5895], ["O", 0.5073, 0.5224, 0.5873], ["Al", 0.1928, 0.0832, 0.8589], ["Ba", 0.7926, 0.6276, 0.7822], ["Al", 0.4799, 0.3782, 0.7493], ["Ba", 0.7929, 0.4673, 0.9229], ["Ba", 0.5247, 0.484, 0.6913], ["Ba", 0.3588, 0.3313, 0.9252], ["Ba", 0.6856, 0.0761, 0.9321], ["Al", 0.5106, 0.6719, 0.6034], ["Al", 0.4402, 0.0934, 0.8909], ["O", 0.1654, 0.8537, 0.5902], ["Ba", 0.4874, 0.7434, 0.7504], ["O", 0.6554, 0.8256, 0.967], ["Al", 0.6437, 0.6672, 0.9534], ["O", 0.162, 0.0125, 0.6357], ["O", 0.3385, 0.0467, 0.8609], ["O", 0.9279, 0.3262, 0.9207], ["Ba", 0.0871, 0.301, 0.7003], ["O", 0.0039, 0.5095, 0.5905], ["O", 0.6635, 0.3454, 0.5866], ["O", 0.0052, 0.0052, 0.5882], ["O", 0.1795, 0.1444, 0.8909], ["Ba", 0.5297, 0.3132, 0.8374], ["O", 0.5628, 0.7494, 0.8634], ["Al", 0.8931, 0.2182, 0.7558], ["O", 0.2244, 0.2034, 0.8316], ["O", 0.7788, 0.7774, 0.8255], ["O", 0.9968, 0.0057, 0.9658], ["O", 0.3533, 0.6726, 0.5906], ["O", 0.8705, 0.312, 0.8304], ["O", 0.664, 0.4538, 0.7363], ["O", 0.4825, 0.6115, 0.6375], ["O", 0.0544, 0.8987, 0.8498], ["O", 0.007, 0.0428, 0.6819], ["O", 0.5018, 0.7069, 0.8027], ["O", 0.3952, 0.2107, 0.7302], ["Ba", 0.9805, 0.0411, 0.8076], ["O", 0.4955, 0.3671, 0.7843], ["Al", 0.6801, 0.2053, 0.6007], ["Ba", 0.8476, 0.0205, 0.6294], ["O", 0.5994, 0.6353, 0.9194], ["O", 0.477, 0.9892, 0.9677], ["O", 0.663, 0.3236, 0.9649], ["O", 0.9767, 0.5661, 0.7319], ["O", 0.7934, 0.2704, 0.7336], ["Ba", 0.5626, 0.1586, 0.7658], ["Al", 0.6483, 0.947, 0.8706], ["Al", 0.062, 0.5398, 0.7608], ["O", 0.5951, 0.9057, 0.651], ["O", 0.5269, 0.0379, 0.5894], ["O", 0.9745, 0.5484, 0.7901], ["O", 0.8606, 0.1867, 0.9694], ["O", 0.2879, 0.7002, 0.6579], ["Al", 0.9994, 0.3431, 0.9522], ["O", 0.174, 0.8411, 0.9663], ["Ba", 0.2449, 0.766, 0.8756], ["O", 0.5323, 0.9945, 0.8845], ["Ba", 0.9431, 0.6451, 0.6237], ["Ba", 0.0856, 0.9926, 0.7332], ["Ba", 0.1549, 0.4625, 0.6252], ["O", 0.8724, 0.2409, 0.6684], ["O", 0.0613, 0.3736, 0.7621], ["O", 0.4404, 0.9664, 0.7262], ["O", 0.0039, 0.4966, 0.9673]]}, "structure_after_r2scan": {"lattice_angstrom": [[9.228, 5.328, 0.0], [-9.228, 5.328, 0.0], [0.0, 0.0, 49.326]], "sites_fractional": [["Si", 0.0006, 0.5008, 0.5571], ["Si", 0.167, 0.8332, 0.5555], ["Si", 0.0006, 0.0003, 0.5549], ["Si", 0.1707, 0.3321, 0.5565], ["Si", 0.3353, 0.6667, 0.5566], ["Si", 0.3328, 0.1656, 0.5542], ["Si", 0.501, 0.5025, 0.5538], ["Si", 0.6663, 0.8327, 0.5563], ["Si", 0.504, 0.0047, 0.5558], ["Si", 0.6683, 0.3397, 0.5539], ["Si", 0.8324, 0.6689, 0.556], ["Si", 0.8362, 0.1707, 0.556], ["C", 0.1684, 0.6672, 0.5442], ["C", 0.3352, 0.9995, 0.5428], ["C", 0.1669, 0.1659, 0.5421], ["C", 0.3333, 0.5012, 0.5426], ["C", 0.5009, 0.8356, 0.5438], ["C", 0.4988, 0.334, 0.5424], ["C", 0.6678, 0.6693, 0.5421], ["C", 0.8331, 0.0011, 0.5441], ["C", 0.6696, 0.1704, 0.5425], ["C", 0.8363, 0.5037, 0.5429], ["C", 0.0009, 0.8339, 0.5427], ["C", 0.0029, 0.3349, 0.5439], ["Si", 0.167, 0.6665, 0.5051], ["Si", 0.3335, 0.9994, 0.5045], ["Si", 0.1666, 0.1666, 0.5043], ["Si", 0.3328, 0.5002, 0.5046], ["Si", 0.4999, 0.8334, 0.505], ["Si", 0.4994, 0.3333, 0.5042], ["Si", 0.6671, 0.6675, 0.5044], ["Si", 0.833, 1.0, 0.505], ["Si", 0.6674, 0.1672, 0.5045], ["Si", 0.8343, 0.5009, 0.5047], ["Si", 0.0001, 0.8332, 0.5046], ["Si", 0.0005, 0.3337, 0.5052], ["C", 0.1667, 0.5, 0.4919], ["C", 0.3333, 0.8333, 0.4919], ["C", 0.1667, 1.0, 0.4919], ["C", 0.3333, 0.3333, 0.4919], ["C", 0.5, 0.6667, 0.4919], ["C", 0.5, 0.1667, 0.4919], ["C", 0.6667, 0.5, 0.4919], ["C", 0.8333, 0.8333, 0.4919], ["C", 0.6667, 1.0, 0.4919], ["C", 0.8333, 0.3333, 0.4919], ["C", 0.0, 0.6667, 0.4919], ["C", 0.0, 0.1667, 0.4919], ["Si", 0.1667, 0.5, 0.4535], ["Si", 0.3333, 0.8333, 0.4535], ["Si", 0.1667, 1.0, 0.4535], ["Si", 0.3333, 0.3333, 0.4535], ["Si", 0.5, 0.6667, 0.4535], ["Si", 0.5, 0.1667, 0.4535], ["Si", 0.6667, 0.5, 0.4535], ["Si", 0.8333, 0.8333, 0.4535], ["Si", 0.6667, 1.0, 0.4535], ["Si", 0.8333, 0.3333, 0.4535], ["Si", 0.0, 0.6667, 0.4535], ["Si", 0.0, 0.1667, 0.4535], ["C", 0.1667, 0.6667, 0.4407], ["C", 0.3333, 0.0, 0.4407], ["C", 0.1667, 0.1667, 0.4407], ["C", 0.3333, 0.5, 0.4407], ["C", 0.5, 0.8333, 0.4407], ["C", 0.5, 0.3333, 0.4407], ["C", 0.6667, 0.6667, 0.4407], ["C", 0.8333, 0.0, 0.4407], ["C", 0.6667, 0.1667, 0.4407], ["C", 0.8333, 0.5, 0.4407], ["C", 0.0, 0.8333, 0.4407], ["C", 0.0, 0.3333, 0.4407], ["Si", 0.1667, 0.6667, 0.4024], ["Si", 0.3333, 0.0, 0.4024], ["Si", 0.1667, 0.1667, 0.4024], ["Si", 0.3333, 0.5, 0.4024], ["Si", 0.5, 0.8333, 0.4024], ["Si", 0.5, 0.3333, 0.4024], ["Si", 0.6667, 0.6667, 0.4024], ["Si", 0.8333, 0.0, 0.4024], ["Si", 0.6667, 0.1667, 0.4024], ["Si", 0.8333, 0.5, 0.4024], ["Si", 0.0, 0.8333, 0.4024], ["Si", 0.0, 0.3333, 0.4024], ["C", 1.0, 0.5, 0.3898], ["C", 0.1667, 0.8333, 0.3898], ["C", 0.0, 0.0, 0.3898], ["C", 0.1667, 0.3333, 0.3898], ["C", 0.3333, 0.6667, 0.3898], ["C", 0.3333, 0.1667, 0.3898], ["C", 0.5, 0.5, 0.3898], ["C", 0.6667, 0.8333, 0.3898], ["C", 0.5, 1.0, 0.3898], ["C", 0.6667, 0.3333, 0.3898], ["C", 0.8333, 0.6667, 0.3898], ["C", 0.8333, 0.1667, 0.3898], ["Si", 1.0, 0.5, 0.3514], ["Si", 0.1667, 0.8333, 0.3514], ["Si", 0.0, 0.0, 0.3514], ["Si", 0.1667, 0.3333, 0.3514], ["Si", 0.3333, 0.6667, 0.3514], ["Si", 0.3333, 0.1667, 0.3514], ["Si", 0.5, 0.5, 0.3514], ["Si", 0.6667, 0.8333, 0.3514], ["Si", 0.5, 1.0, 0.3514], ["Si", 0.6667, 0.3333, 0.3514], ["Si", 0.8333, 0.6667, 0.3514], ["Si", 0.8333, 0.1667, 0.3514], ["C", 0.1667, 0.6667, 0.3386], ["C", 0.3333, 0.0, 0.3386], ["C", 0.1667, 0.1667, 0.3386], ["C", 0.3333, 0.5, 0.3386], ["C", 0.5, 0.8333, 0.3386], ["C", 0.5, 0.3333, 0.3386], ["C", 0.6667, 0.6667, 0.3386], ["C", 0.8333, 0.0, 0.3386], ["C", 0.6667, 0.1667, 0.3386], ["C", 0.8333, 0.5, 0.3386], ["C", 0.0, 0.8333, 0.3386], ["C", 0.0, 0.3333, 0.3386], ["H", 0.1667, 0.6667, 0.3169], ["H", 0.3333, 0.0, 0.3169], ["H", 0.1667, 0.1667, 0.3169], ["H", 0.3333, 0.5, 0.3169], ["H", 0.5, 0.8333, 0.3169], ["H", 0.5, 0.3333, 0.3169], ["H", 0.6667, 0.6667, 0.3169], ["H", 0.8333, 0.0, 0.3169], ["H", 0.6667, 0.1667, 0.3169], ["H", 0.8333, 0.5, 0.3169], ["H", 0.0, 0.8333, 0.3169], ["H", 0.0, 0.3333, 0.3169], ["Si", 0.9968, 0.4969, 0.9996], ["Si", 0.1647, 0.8331, 0.9995], ["Si", 0.9965, 0.9992, 0.9971], ["Si", 0.1629, 0.3314, 0.999], ["Si", 0.3315, 0.665, 0.0072], ["Si", 0.3316, 0.1618, 0.999], ["Si", 0.497, 0.4948, 0.0009], ["Si", 0.6653, 0.8295, 0.0002], ["Si", 0.5002, 0.9996, 0.0011], ["Si", 0.664, 0.3297, 0.9974], ["Si", 0.8291, 0.6635, 0.9983], ["Si", 0.8352, 0.1685, 0.0018], ["C", 0.1642, 0.6657, 0.0124], ["C", 0.3318, 0.9975, 0.0132], ["C", 0.1657, 0.1657, 0.0112], ["C", 0.3305, 0.497, 0.0128], ["C", 0.4998, 0.8318, 0.0132], ["C", 0.4972, 0.329, 0.0122], ["C", 0.6644, 0.6635, 0.013], ["C", 0.8307, 0.9973, 0.0124], ["C", 0.6659, 0.1656, 0.0129], ["C", 0.8312, 0.4987, 0.0115], ["C", 0.997, 0.8312, 0.0112], ["C", 0.0017, 0.3349, 0.0139], ["Si", 0.1654, 0.6665, 0.0516], ["Si", 0.3329, 0.0003, 0.051], ["Si", 0.166, 0.1661, 0.05], ["Si", 0.3324, 0.4986, 0.0518], ["Si", 0.5008, 0.8337, 0.052], ["Si", 0.4999, 0.3321, 0.0505], ["Si", 0.6673, 0.6662, 0.051], ["Si", 0.8333, 0.9991, 0.0506], ["Si", 0.6664, 0.1672, 0.0508], ["Si", 0.8323, 0.4993, 0.0501], ["Si", 0.9992, 0.8332, 0.05], ["Si", 0.0002, 0.3334, 0.0513], ["C", 0.1667, 0.5, 0.0637], ["C", 0.3333, 0.8333, 0.0637], ["C", 0.1667, 1.0, 0.0637], ["C", 0.3333, 0.3333, 0.0637], ["C", 0.5, 0.6667, 0.0637], ["C", 0.5, 0.1667, 0.0637], ["C", 0.6667, 0.5, 0.0637], ["C", 0.8333, 0.8333, 0.0637], ["C", 0.6667, 1.0, 0.0637], ["C", 0.8333, 0.3333, 0.0637], ["C", 0.0, 0.6667, 0.0637], ["C", 0.0, 0.1667, 0.0637], ["Si", 0.1667, 0.5, 0.1021], ["Si", 0.3333, 0.8333, 0.1021], ["Si", 0.1667, 1.0, 0.1021], ["Si", 0.3333, 0.3333, 0.1021], ["Si", 0.5, 0.6667, 0.1021], ["Si", 0.5, 0.1667, 0.1021], ["Si", 0.6667, 0.5, 0.1021], ["Si", 0.8333, 0.8333, 0.1021], ["Si", 0.6667, 1.0, 0.1021], ["Si", 0.8333, 0.3333, 0.1021], ["Si", 0.0, 0.6667, 0.1021], ["Si", 0.0, 0.1667, 0.1021], ["C", 0.1667, 0.6667, 0.1149], ["C", 0.3333, 0.0, 0.1149], ["C", 0.1667, 0.1667, 0.1149], ["C", 0.3333, 0.5, 0.1149], ["C", 0.5, 0.8333, 0.1149], ["C", 0.5, 0.3333, 0.1149], ["C", 0.6667, 0.6667, 0.1149], ["C", 0.8333, 0.0, 0.1149], ["C", 0.6667, 0.1667, 0.1149], ["C", 0.8333, 0.5, 0.1149], ["C", 0.0, 0.8333, 0.1149], ["C", 0.0, 0.3333, 0.1149], ["Si", 0.1667, 0.6667, 0.1531], ["Si", 0.3333, 0.0, 0.1531], ["Si", 0.1667, 0.1667, 0.1531], ["Si", 0.3333, 0.5, 0.1531], ["Si", 0.5, 0.8333, 0.1531], ["Si", 0.5, 0.3333, 0.1531], ["Si", 0.6667, 0.6667, 0.1531], ["Si", 0.8333, 0.0, 0.1531], ["Si", 0.6667, 0.1667, 0.1531], ["Si", 0.8333, 0.5, 0.1531], ["Si", 0.0, 0.8333, 0.1531], ["Si", 0.0, 0.3333, 0.1531], ["C", 1.0, 0.5, 0.1658], ["C", 0.1667, 0.8333, 0.1658], ["C", 0.0, 0.0, 0.1658], ["C", 0.1667, 0.3333, 0.1658], ["C", 0.3333, 0.6667, 0.1658], ["C", 0.3333, 0.1667, 0.1658], ["C", 0.5, 0.5, 0.1658], ["C", 0.6667, 0.8333, 0.1658], ["C", 0.5, 1.0, 0.1658], ["C", 0.6667, 0.3333, 0.1658], ["C", 0.8333, 0.6667, 0.1658], ["C", 0.8333, 0.1667, 0.1658], ["Si", 1.0, 0.5, 0.2042], ["Si", 0.1667, 0.8333, 0.2042], ["Si", 0.0, 0.0, 0.2042], ["Si", 0.1667, 0.3333, 0.2042], ["Si", 0.3333, 0.6667, 0.2042], ["Si", 0.3333, 0.1667, 0.2042], ["Si", 0.5, 0.5, 0.2042], ["Si", 0.6667, 0.8333, 0.2042], ["Si", 0.5, 1.0, 0.2042], ["Si", 0.6667, 0.3333, 0.2042], ["Si", 0.8333, 0.6667, 0.2042], ["Si", 0.8333, 0.1667, 0.2042], ["C", 0.1667, 0.6667, 0.217], ["C", 0.3333, 0.0, 0.217], ["C", 0.1667, 0.1667, 0.217], ["C", 0.3333, 0.5, 0.217], ["C", 0.5, 0.8333, 0.217], ["C", 0.5, 0.3333, 0.217], ["C", 0.6667, 0.6667, 0.217], ["C", 0.8333, 0.0, 0.217], ["C", 0.6667, 0.1667, 0.217], ["C", 0.8333, 0.5, 0.217], ["C", 0.0, 0.8333, 0.217], ["C", 0.0, 0.3333, 0.217], ["H", 0.1667, 0.6667, 0.2387], ["H", 0.3333, 0.0, 0.2387], ["H", 0.1667, 0.1667, 0.2387], ["H", 0.3333, 0.5, 0.2387], ["H", 0.5, 0.8333, 0.2387], ["H", 0.5, 0.3333, 0.2387], ["H", 0.6667, 0.6667, 0.2387], ["H", 0.8333, 0.0, 0.2387], ["H", 0.6667, 0.1667, 0.2387], ["H", 0.8333, 0.5, 0.2387], ["H", 0.0, 0.8333, 0.2387], ["H", 0.0, 0.3333, 0.2387], ["O", 0.2883, 0.2495, 0.6696], ["O", 0.813, 0.6593, 0.8836], ["Al", 0.6863, 0.7102, 0.8913], ["Al", 0.1785, 0.0577, 0.6688], ["O", 0.4205, 0.4534, 0.7413], ["Al", 0.7499, 0.1151, 0.818], ["O", 0.1603, 0.3449, 0.9657], ["Ba", 0.2852, 0.4067, 0.8011], ["O", 0.7932, 0.0859, 0.7846], ["O", 0.5826, 0.1028, 0.8162], ["Ba", 0.4639, 0.3338, 0.6227], ["Ba", 0.2254, 0.7049, 0.7066], ["O", 0.031, 0.8355, 0.7794], ["O", 0.8243, 0.1745, 0.5899], ["O", 0.7181, 0.951, 0.8362], ["O", 0.804, 0.6602, 0.9648], ["O", 0.654, 0.8194, 0.59], ["O", 0.3205, 0.1484, 0.5878], ["O", 0.8277, 0.6737, 0.5886], ["Al", 0.7292, 0.2521, 0.6677], ["O", 0.5394, 0.2447, 0.8959], ["O", 0.3397, 0.9547, 0.9192], ["O", 0.4916, 0.4995, 0.968], ["O", 0.8692, 0.5315, 0.8379], ["O", 0.7759, 0.9015, 0.8953], ["Al", 0.4622, 0.7006, 0.6614], ["O", 0.2472, 0.6441, 0.7619], ["Al", 0.4222, 0.0619, 0.7074], ["Al", 0.8855, 0.6914, 0.8508], ["Ba", 0.213, 0.7907, 0.8053], ["O", 0.1592, 0.5713, 0.8383], ["O", 0.3321, 0.1379, 0.9657], ["O", 0.5665, 0.1319, 0.6848], ["Al", 0.9781, 0.4574, 0.8274], ["O", 0.9231, 0.055, 0.7367], ["O", 0.6606, 0.2283, 0.6345], ["O", 0.2563, 0.9701, 0.6888], ["Al", 0.1627, 0.0018, 0.6009], ["Al", 0.6285, 0.7512, 0.8295], ["Ba", 0.0189, 0.8924, 0.9239], ["O", 0.7869, 0.4152, 0.6864], ["Ba", 0.3979, 0.9353, 0.6358], ["Ba", 0.6997, 0.9748, 0.6997], ["O", 0.4916, 0.6754, 0.6955], ["Al", 0.8067, 0.3954, 0.7219], ["Al", 0.341, 0.9832, 0.9535], ["O", 0.1811, 0.324, 0.5889], ["O", 0.5049, 0.5129, 0.5868], ["Al", 0.1949, 0.0308, 0.8608], ["Ba", 0.7984, 0.5799, 0.785], ["Al", 0.4856, 0.3412, 0.7511], ["Ba", 0.781, 0.4347, 0.9218], ["Ba", 0.5219, 0.4482, 0.6933], ["Ba", 0.3495, 0.3044, 0.9251], ["Ba", 0.7064, 0.0361, 0.9331], ["Al", 0.5057, 0.6594, 0.6031], ["Al", 0.4475, 0.0588, 0.8917], ["O", 0.1661, 0.8459, 0.5894], ["Ba", 0.497, 0.7106, 0.7523], ["O", 0.6494, 0.8108, 0.9669], ["Al", 0.6395, 0.6511, 0.9539], ["O", 0.1664, 0.9906, 0.6356], ["O", 0.3398, 0.9918, 0.8622], ["O", 0.9399, 0.318, 0.9199], ["Ba", 0.0805, 0.2643, 0.6997], ["O", 0.0039, 0.5052, 0.5902], ["O", 0.6636, 0.3374, 0.5871], ["O", 0.0096, 0.0001, 0.5884], ["O", 0.1803, 0.0916, 0.8927], ["Ba", 0.5256, 0.2704, 0.8391], ["O", 0.5683, 0.7207, 0.8648], ["Al", 0.8961, 0.1764, 0.7559], ["O", 0.2307, 0.1527, 0.8332], ["O", 0.7765, 0.7252, 0.8277], ["O", 0.9896, 0.0007, 0.9648], ["O", 0.3507, 0.6643, 0.5904], ["O", 0.8969, 0.2697, 0.8308], ["O", 0.6701, 0.4163, 0.7387], ["O", 0.4801, 0.5894, 0.6366], ["O", 0.0544, 0.8522, 0.8496], ["O", 0.0087, 0.0115, 0.6819], ["O", 0.5056, 0.6674, 0.8042], ["O", 0.3987, 0.1759, 0.7312], ["Ba", 0.9849, 0.9966, 0.8106], ["O", 0.4936, 0.3231, 0.7859], ["Al", 0.678, 0.1953, 0.6007], ["Ba", 0.8432, 0.0035, 0.6283], ["O", 0.5969, 0.6157, 0.9198], ["O", 0.4916, 0.9857, 0.9681], ["O", 0.6581, 0.3224, 0.9652], ["O", 0.9818, 0.5255, 0.7334], ["O", 0.7947, 0.2301, 0.7343], ["Ba", 0.5633, 0.1166, 0.7671], ["Al", 0.6685, 0.923, 0.871], ["Al", 0.0696, 0.4991, 0.7619], ["O", 0.5927, 0.8766, 0.6516], ["O", 0.5242, 0.0303, 0.5892], ["O", 0.9877, 0.5058, 0.7921], ["O", 0.8579, 0.1902, 0.9695], ["O", 0.2841, 0.6739, 0.6577], ["Al", 0.002, 0.3403, 0.9523], ["O", 0.1788, 0.8387, 0.9665], ["Ba", 0.2825, 0.7206, 0.8779], ["O", 0.5587, 0.9774, 0.8854], ["Ba", 0.953, 0.6476, 0.6228], ["Ba", 0.0809, 0.9498, 0.7334], ["Ba", 0.1412, 0.4429, 0.6244], ["O", 0.8682, 0.2082, 0.6675], ["O", 0.0666, 0.3314, 0.7613], ["O", 0.442, 0.9313, 0.7264], ["O", 0.0056, 0.4946, 0.9668]]}, "definitions": "The barrier for holes is the channel's valence edge less the insulator's, and that for electrons is the insulator's conduction edge less the channel's. By our own rule, the glass's valence edge passes over one filled level for every 20 anions, which in oxides usually puts it 0.2 to 0.7 eV under the highest, and with nitrogen can put it further. Its conduction edge passes over up to as many empty levels that are spread over fewer than ten atoms.", "run_times": ["r²SCAN and HSE06 on the channel's crystal (8 atoms): 8 s on 16 vCPUs (Intel Xeon).", "melt, quench and vibrations of the glass with PET-MAD, 6 runs (108 atoms): 2,791 to 3,076 s each on 4 vCPUs (AMD EPYC).", "r²SCAN relaxation of the glass in the DFT code, 6 runs (108 atoms): 156 to 1,293 s each on 16 vCPUs (AMD EPYC, Intel Xeon).", "levels of the glass in the DFT code, once with HSE06 and twice with dielectric-dependent PBE0, 6 runs (108 atoms): 213 to 535 s each on 16 vCPUs (AMD EPYC, Intel Xeon).", "melt and quench of the insulator on the channel with PET-MAD, 10 runs (279 atoms): 1,095 to 4,038 s each on 16 vCPUs (AMD EPYC, Intel Xeon).", "r²SCAN relaxation of the stack in the DFT code, 10 runs (375 atoms): 244 to 581 s each on 16 vCPUs (AMD EPYC, Intel Xeon)."]}